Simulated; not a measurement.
{"formula": "ZrTi3Se6", "space_group": "R-3", "property": "Bader charges", "method": {"name": "r²SCAN, with Bader's analysis of the density", "program": "our DFT code", "known_error": "In our tests on over 100 crystals, our DFT code's and VASP's mean charges of an element differed by 0.01 e in the median, and by about 0.3 e at most, in perchlorates, where our DFT code's match a calculation with all the electrons."}, "notes": ["A Bader charge is not an oxidation state: in a salt it's usually smaller, and in an alloy it also counts how the atoms share the space.", "Our own script averages the atoms' charges, and gives any maximum of the density on a bond between two like atoms of a non-metal or metalloid to those atoms.", "Electrons between the atoms, as in an electride, count as an atom's unless the density has a maximum there.", "The remaining notes are on the crystal's structure and ground state.", "Without a U, r²SCAN can turn an insulating sulfide or selenide with moments into a metal, as r²SCAN did GaV₄S₈ in our tests, though most such metals had no gap in HSE06 either.", "r²SCAN can give a metal moments that are too large, or that the real one lacks, and can choose the wrong order."], "caution": "The crystal's structure or ground state is in some doubt; see the notes after the results.", "values": {"mean_charges_e": {"Zr": 1.85, "Ti": 1.57, "Se": -1.09}, "mean_basin_volumes_Å3": {"Zr": 14.0, "Ti": 10.4, "Se": 28.9}}, "structure": {"cell": {"a": 6.36, "c": 18.746}, "sites": [["Zr", "3a", 0, 0, 0], ["Ti", "3b", 0, 0, 0.5], ["Ti", "6c", 0, 0, 0.1637], ["Se", "18f", 0.0019, 0.3405, 0.9145]], "relaxed_in": "r²SCAN", "starting_structure": "a calculated one from the Open Quantum Materials Database"}, "ground_state": {"method": "r²SCAN", "program": "our DFT code", "energy_above_hull_meV_per_atom": 35, "magnetic_order": "antiferromagnetic", "kind_of_order_is_decided_in_this_method": false}, "notes_on_the_results": {"notes": ["The remaining notes are on the crystal's structure and ground state.", "The magnetic order is undecided, since the lowest states are too close to rank with confidence.", "In its magnetic order, a distortion shifts atoms by up to 0.04 Å, which is averaged out in the structure that is given."]}, "run_times": {"this_property": ["Our DFT code, r²SCAN single point with Bader charges (20 atoms, 256 k-points, spin-polarised): 5.3 min on 16 vCPUs (AMD EPYC)."]}}